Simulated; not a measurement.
{"formula": "SnP2O7", "space_group": "P-1", "property": "surface energy and band edges", "of": {"face": "(1 0 0)", "termination": "2 O, with O at 0.67 Å beneath it as cut"}, "method": {"name": "r²SCAN on a slab, with HSE06 for the band edges that are marked so", "program": "dft", "known_error": "In our tests on ten faces, ionisation energies were on average 0.4 eV off in HSE06 and 0.8 in r²SCAN, and up to 1.1 and 1.7 too low (MgO), and seven faces' affinities 0.3 and 0.4 eV off on average, and up to 0.9 and 1.2; the surface energy is untested."}, "notes": ["The band edges are the crystal's own, and leave out the face's states in the gap.", "The cut breaks 3.8 P–O (1.52 Å) and 3.8 Sn–O (2.03 Å) bonds per nm², for the two new faces together.", "The slab is bare and stoichiometric. A learned potential (PET-OMat) chose its cut and starting positions, from which r²SCAN relaxed it, with its middle held. A reconstruction may have been missed.", "The values leave out spin–orbit coupling.", "The remaining notes are on the crystal's structure and ground state.", "The gap in r²SCAN is typically 20 to 30% too narrow, by our tests."], "caution": "Some of these results are doubtful; see the notes after them.", "structure": {"cell": {"a": 5.116, "b": 6.764, "c": 8.415, "alpha": 68.66, "beta": 88.81, "gamma": 88.8}, "sites": [["Sn", "2i", 0.2419, 0.2104, 0.2312], ["P", "2i", 0.2474, 0.1161, 0.6636], ["P", "2i", 0.2768, 0.4512, 0.8127], ["O", "2i", 0.0356, 0.9407, 0.2842], ["O", "2i", 0.0958, 0.6414, 0.7396], ["O", "2i", 0.1765, 0.2867, 0.9781], ["O", "2i", 0.2857, 0.344, 0.6733], ["O", "2i", 0.3099, 0.1494, 0.4804], ["O", "2i", 0.4372, 0.9623, 0.7866], ["O", "2i", 0.4439, 0.4843, 0.1746]], "relaxed_in": "r²SCAN", "starting_structure": "a calculated one from the Materials Project", "slab": {"atoms": 80, "thickness_A": 20.5, "surface_cell": {"a": 6.76, "b": 8.42, "gamma": 68.7}}}, "values": {"surface_energy_J_per_m2": 1.09, "ionisation_energy_eV": 9.33, "electron_affinity_eV": 4.25, "ionisation_energy_hse06_eV": 10.22, "electron_affinity_hse06_eV": 3.95, "gap_at_face_eV": 2.55, "filled_surface_states_above_valence_top_eV": 1.2, "empty_surface_states_below_conduction_bottom_eV": 1.33, "tensile_surface_stress_averaged_over_directions_N_per_m": 1.3, "outer_atoms_move_out_from_slab_middle_A": {"O": {"least": -0.23, "greatest": 0.21}}}, "ground_state": {"method": "r²SCAN", "program": "dft", "energy_above_hull_meV_per_atom": 0, "magnetic_order": "none"}, "notes_on_the_results": {"notes": ["Relaxing forms new P–O bonds of 1.61 Å in place of severed ones.", "It moves O atoms by up to 2.0 Å, so the values are of a face that has rearranged, and may no longer end as it was cut.", "The face's states suggest that broken P–O bonds are left dangling, and a face that rebonds can have a far lower energy and other band edges."]}, "run_times": {"this_property": ["The learned potential PET-OMat, first guess at the structure, which DFT may not use (20 atoms): 10 s on 4 vCPUs (Intel Xeon).", "The learned potential PET-OMat, screening and relaxations of candidate slabs, 3 runs (at most 128 atoms): from 3.1 min (1 face) to 14 min (14 faces) on 16 vCPUs (AMD EPYC), summing to 21 min.", "r²SCAN relaxation in a fixed cell, 6 runs (cell with vacuum): from 24 s (40 atoms, 12 k-points, 6 steps) to 50 s (60 atoms, 4 k-points, 12 steps) on 16 vCPUs (AMD EPYC), summing to 3.4 min.", "r²SCAN single point, 9 runs: from 7 s (20 atoms, 63 k-points) to 39 s (100 atoms, 9 k-points, cell with vacuum) on 16 vCPUs (AMD EPYC), summing to 3.1 min.", "r²SCAN single point, 3 runs: from 12 s (20 atoms, 45 k-points) to 21 s (40 atoms, 6 k-points, cell with vacuum) on 4 vCPUs (AMD EPYC), summing to 47 s.", "r²SCAN single point with band energies, 3 runs (cell with vacuum): from 54 s (80 atoms, 9 k-points, bands at 20 k-points) to 2.2 min (100 atoms, 9 k-points, bands at 20 k-points) on 16 vCPUs (AMD EPYC), summing to 4.1 min.", "r²SCAN single point with band energies, 2 runs (20 atoms, 24 k-points, bands at 1 k-point): 10 s each on 4 vCPUs (AMD EPYC).", "HSE06 single point with band energies (20 atoms, 24 k-points, bands at 2 k-points): 17 s on 16 vCPUs (AMD EPYC).", "HSE06 single point, 3 runs (cell with vacuum): from 36 s (40 atoms, 6 k-points) to 80 s (60 atoms, 4 k-points) on 16 vCPUs (AMD EPYC), summing to 3.0 min.", "Together these used 9.4 vCPU-hours.", "These runs were for 3 cuts of its faces together."]}}